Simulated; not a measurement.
{"formula": "La5CuGa4", "space_group": "P4/mmm", "property": "Bader charges", "method": {"name": "r²SCAN, with Bader's analysis of the density", "program": "our DFT code", "known_error": "In our tests on over 100 crystals, our DFT code's and VASP's mean charges of an element differed by 0.01 e in the median, and by about 0.3 e at most, in perchlorates, where our DFT code's match a calculation with all the electrons."}, "notes": ["A Bader charge is not an oxidation state: in a salt it's usually smaller, and in an alloy it also counts how the atoms share the space.", "Our own script averages the atoms' charges, and gives any maximum of the density on a bond between two like atoms of a non-metal or metalloid to those atoms.", "Electrons between the atoms, as in an electride, count as an atom's unless the density has a maximum there."], "structure": {"cell": {"a": 3.701, "c": 19.216}, "sites": [["La", "1a", 0, 0, 0], ["La", "2g", 0, 0, 0.2028], ["La", "2g", 0, 0, 0.4038], ["Cu", "1d", 0.5, 0.5, 0.5], ["Ga", "2h", 0.5, 0.5, 0.1011], ["Ga", "2h", 0.5, 0.5, 0.306]], "relaxed_in": "r²SCAN", "starting_structure": "a calculated one from the Alexandria database"}, "values": {"mean_charges_e": {"La": 1.2, "Cu": -1.13, "Ga": -1.21}, "mean_basin_volumes_Å3": {"La": 24.7, "Cu": 25.1, "Ga": 28.7}}, "ground_state": {"method": "r²SCAN", "program": "our DFT code", "energy_above_hull_meV_per_atom": 79, "magnetic_order": "none"}, "run_times": {"this_property": ["Our DFT code, r²SCAN single point with Bader charges (10 atoms, 507 k-points): 39 s on 4 vCPUs (AMD EPYC)."]}}